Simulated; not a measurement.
{"formula": "Sc4IrCl4", "space_group": "C2/c", "property": "electric field gradients and quadrupole couplings", "method": {"name": "r²SCAN", "program": "dft", "known_error": "These runs use's own PAW data, which differ from the ground state's."}, "notes": ["The gradients are for atoms at rest. Vzz is the tensor's principal value of largest size. A coupling is the size of eQVzz/h, for the isotope's tabulated quadrupole moment Q (Stone, IAEA, INDC(NDS)-0833, 2021). A site's number counts its element's sites in the structure's order.", "Spin–orbit coupling is left out, which can move the gradients at and beside Ir. In our tests it moved some heavy elements' by next to nothing, and Bi's in Bi₂Se₃ by over half."], "caution": "Some of these results are doubtful; see the notes after them.", "values": {"sites": {"Sc1": {"Vzz_1e21_V_per_m2": 4.14, "asymmetry": 0.93, "isotope": "45Sc", "quadrupole_coupling_size_MHz": 22.0, "highest_NQR_line_MHz": 4.28}, "Sc2": {"Vzz_1e21_V_per_m2": 3.06, "asymmetry": 0.54, "isotope": "45Sc", "quadrupole_coupling_size_MHz": 16.3, "highest_NQR_line_MHz": 3.38}, "Ir": {"Vzz_1e21_V_per_m2": 23.2, "asymmetry": 0.03, "Vzz_axis": "at 52° to its shortest bond (to Sc)", "isotope": "191Ir", "quadrupole_coupling_size_MHz": 458, "highest_NQR_line_MHz": 229}, "Cl1": {"Vzz_1e21_V_per_m2": 5.03, "asymmetry": 0.27, "isotope": "35Cl", "quadrupole_coupling_size_MHz": 9.93, "highest_NQR_line_MHz": 5.03}, "Cl2": {"Vzz_1e21_V_per_m2": 4.02, "asymmetry": 0.51, "isotope": "35Cl", "quadrupole_coupling_size_MHz": 7.94, "highest_NQR_line_MHz": 4.14}}}, "structure": {"cell": {"a": 11.232, "b": 11.13, "c": 6.325, "beta": 90.46}, "sites": [["Sc", "8f", 0.0797, 0.1871, 0.4862], ["Sc", "8f", 0.1777, 0.0774, 0.0128], ["Ir", "4e", 0, 0.9702, 0.25], ["Cl", "8f", 0.1213, 0.3032, 0.1093], ["Cl", "8f", 0.1945, 0.3878, 0.6108]], "relaxed_in": "r²SCAN", "starting_structure": "a guess, made by putting other elements into another crystal's structure, and relaxing or resizing it with learned potentials"}, "ground_state": {"method": "r²SCAN", "program": "dft", "energy_above_hull_meV_per_atom": 23, "magnetic_order": "none"}, "notes_on_the_results": {"notes": ["By Löwdin's projections in the DFT code, Ir's d orbitals hold 7.94 electrons, and dxy + dx²−y² − (dxz + dyz)/2 − dz² is +0.01, with z along the axis of Vzz. These counts move charge from anions to cations, so they compare only between sites with like neighbours, and to about 0.03 electron. A positive imbalance makes Vzz more positive, but uneven p orbitals, which aren't counted, often outweigh it.", "The gradient at Ir is less sure than the known error says.", "At Sc1, Sc2, Cl1 and Cl2, a coarser mesh of k-points may change the gradient by up to a quarter, or by 0.04 × 10²¹ V/m² where it is small.", "Where the asymmetry is near 1, Vzz's sign and axis say little."]}, "run_times": {"this_property": ["r²SCAN single point with electric field gradients (18 atoms, 448 k-points): 62 s on 16 vCPUs (Intel Xeon).", "r²SCAN single point with electric field gradients on a coarser k-mesh as a check (18 atoms, 250 k-points): 3.1 min on 4 vCPUs (Intel Xeon).", "r²SCAN single point (18 atoms, 250 k-points): 53 s on 16 vCPUs (Intel Xeon).", "Together these used 43 vCPU-minutes."]}}